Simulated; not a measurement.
{"formula": "MnN", "space_group": "F-43m", "property": "optical response and colour of a metal", "method": {"name": "r²SCAN", "program": "dft", "known_error": "In our tests on 21 metals, its reflectance near 633 nm missed the measured one by 4 percentage points in the median, but by 19 to 28 in copper, TiN and AuAl₂, and in an earlier test by 38 in VN."}, "notes": ["The spectrum is that of independent particles, without local fields or spin–orbit coupling. The free electrons' damping isn't calculated, but taken as 0.1 eV. The transitions between bands are smeared by 0.1 eV, and their lifetimes, which would smooth peaks and dips, are left out.", "A reflectance is a flat surface's at normal incidence, and the colour is that of its mirror reflection in daylight. They and ε are means over polarisations. The film is free-standing and has that mean ε, and the sunlight is AM1.5G. The sphere is far smaller than the wavelength, and a value for a range is a mean over photon energy. The dip is the lowest clear local minimum from 390 to 750 nm, and its place is only rough.", "These are the figures of the magnetic order that is given, and can change much with that order. The plasma energy and colour can be far off if the moments are false. Its magnetic order, with its orbitals, has less symmetry than the structure, and so adds to any difference between polarisations. Domains, or warmth, would average that part out.", "The lowest plasmon is taken as the first energy at which ε₁ rises through zero with an ε₂ under 2, or under 5 if that zero is sharp. The strongest peak of energy loss can lie far higher. Over 8 eV ε₁ often grazes zero, so the plasmon can be many eV wide, and another zero could have counted. Its energy hasn't been tested against measurement.", "The remaining notes are on the crystal's structure and ground state.", "r²SCAN can give a metal moments that are too large, or that the real one lacks, and can choose the wrong order."], "caution": "The crystal's structure or ground state is in some doubt; see the notes after the results.", "values": {"unscreened_plasma_energy_of_free_electrons_eV": 4.22, "polarisation_of_plasmon_and_onset": "in the direction in which the crystal conducts best", "lowest_plasmon_eV": 10.07, "interband_onset_eV": null, "reflectance_percent": {"450 nm": 38, "550 nm": 49, "633 nm": 55, "650 nm": 56}, "permittivity_at_633_nm": {"ε1": 1.0, "ε2": 14}, "dip_in_reflectance": {"wavelength_nm": 460, "reflectance_percent": 38}, "interband_ε2": {"0.5 eV": 17, "0.75 eV": 31, "1 eV": 29, "1.25 eV": 18, "1.5 eV": 12, "2 eV": 14, "3 eV": 10, "5 eV": 4.0}, "colour_CIELAB": {"L*": 76, "a*": 0, "b*": 11, "C*": 11}, "sunlight_absorbed_by_an_opaque_piece_percent": 46, "daylight_through_a_10_nm_film_percent": 32, "width_of_hyperbolic_range_eV": null, "absorption_of_a_small_sphere_in_water_um2_per_um3": {"400 to 700 nm": 22, "700 to 1350 nm": 6.9}, "mean_interband_ε2_from_800_to_2500_nm": 23}, "structure": {"cell": {"a": 4.443}, "sites": [["Mn", "4a", 0, 0, 0], ["N", "4c", 0.25, 0.25, 0.25]], "relaxed_in": "r²SCAN", "starting_structure": "a calculated one from the Materials Project"}, "ground_state": {"method": "r²SCAN", "program": "dft", "energy_above_hull_meV_per_atom": 149, "magnetic_order": "antiferromagnetic"}, "notes_on_the_results": {"notes": ["The free electrons' plasma energy is 4.22 eV (4.7 at 45° from c, 4.7 at 35° from a and 2.9 at 55° from b). The plasmon is given for light polarised in the direction in which the crystal conducts best. That polarisation's ε₁ first rises through zero at 2.55 eV, but with an ε₂ of 7.5 that is too damped to count as a plasmon. The lowest zero that is sharp, or has little loss, is the plasmon at 10.07 eV.", "Up to 8 eV, the mean ε₂ of the transitions between bands has local peaks of 33 at 0.9 eV and 6.1 at 6.3 eV. For light polarised in the direction in which the crystal conducts best, the ε₂ of the transitions between bands is already over 1 at 0.3 eV, the lowest energy that is looked at, so no onset is given. A clear window, in which it stays under 1 just above the plasmon, is looked for only where the plasmon lies under 5 eV.", "At 633 nm, by axis, ε is −6.1 + 11i at 35° from c, −6.1 + 11i at 45° from b and 15 + 22i at 55° from a. Depending on the polarisation, the reflectance runs from 50 to 58%, a contrast of 8 points.", "Between 0.5 and 5 eV, a small sphere of it in water absorbs with its most prominent peak at 4.93 eV, where its cross-section for each volume is 72 μm² per μm³ and ε is −1.8 + 4.7i for the polarisation that absorbs most. The sphere's plasmon needs ε₁ near −3.5 and a small ε₂.", "From 1.34 eV to 2.25 eV, ε₁ is negative for one polarisation and positive for another, and that is the widest of several such stretches. But to count as hyperbolic it has to be larger in size than ε₂ in both, and no such range is 0.05 eV wide. Within that stretch it comes nearest at 1.96 eV, where ε is −6.1 + 11i at 45° from c and 15 + 22i at 55° from a.", "The order of its spins splits polarisations that the structure makes alike, so its contrast between polarisations and any hyperbolic range may owe something to that order, and aren't given as values.", "The remaining notes are on the crystal's structure and ground state.", "The crystal lies 149 meV per atom above another structure of this formula, one from the Materials Project in space group Fm-3m.", "In its magnetic order, a distortion shifts atoms by up to 0.01 Å, which is averaged out in the structure that is given."]}, "run_times": {"this_property": ["r²SCAN single point with independent-particle optics (4 atoms, 5,324 k-points, 26 empty bands, spin-polarised): 97 s on 16 vCPUs (AMD EPYC)."]}}